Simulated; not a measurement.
{"series": "Ions by the loss of Me from SnMe₄₋ₙ(NH2)ₙ, in the gas", "what_changes": "the number of Me ligands that NH2 replaces, n", "about": "These values are gathered from the members' own records, and the series may have further members that aren't given here. A pair of members is compared in the methods that have both. The methods disagree on it if two put it in opposite orders, each by more than any stated margin, and it's otherwise too close to tell if one is within that margin. Signs are counted likewise. A percentage is null where the mean size is within the margin. Agreement between methods doesn't show that they're right.", "quantities": [{"quantity": "the threshold at 0 K of dissociative attachment, with the electron on what is lost, in eV", "methods_and_checks": ["A threshold is the least energy that an electron has to bring for the parts at rest, with no barrier or resonance calculated, and a negative one means that the step gives out energy. Single points in PySCF, in a triple-zeta basis with diffuse functions (quadruple zeta for CCSD(T)), on ωB97X-D3(BJ) structures, with a shared spin–orbit shift and, unless the value is vertical, zero-point energy. A member may never have been made. Each ion has the lowest form that any start reached. Other isomers weren't searched for, and may lie lower. Thresholds of attachment aren't checked against measurements."], "members": [{"member": "e⁻ + SnMe4 → SnMe3 + CH3⁻", "ωB97M-V": 2.95, "PBE0-D3(BJ)": 2.97, "r²SCAN-D4": 2.83, "B2GP-PLYP-D3(BJ)": 2.98, "CCSD(T)": 2.96}, {"member": "e⁻ + SnMe3(NH2) → SnMe2(NH2) + CH3⁻", "ωB97M-V": 2.82, "PBE0-D3(BJ)": 2.83, "r²SCAN-D4": 2.67, "B2GP-PLYP-D3(BJ)": 2.84, "CCSD(T)": 2.85}, {"member": "e⁻ + SnMe2(NH2)2 → SnMe(NH2)2 + CH3⁻", "ωB97M-V": 2.8, "PBE0-D3(BJ)": 2.79, "r²SCAN-D4": 2.61, "B2GP-PLYP-D3(BJ)": 2.82, "CCSD(T)": 2.83}, {"member": "e⁻ + SnMe(NH2)3 → Sn(NH2)3 + CH3⁻", "ωB97M-V": 2.76, "PBE0-D3(BJ)": 2.74, "r²SCAN-D4": 2.54, "B2GP-PLYP-D3(BJ)": 2.78, "CCSD(T)": 2.8}], "agreement": {"margin": 0.05, "all methods": {"on_each_member's_sign": {"agree": 4, "disagree": 0}, "on_each_pair's_order": {"agree": 3, "disagree": 0, "too_close_to_tell": 3}}, "PBE0-D3(BJ) against ωB97M-V": {"on_each_member's_sign": {"agree": 4, "disagree": 0}, "on_each_pair's_order": {"agree": 4, "disagree": 0, "too_close_to_tell": 2}, "mean_difference": 0.0, "mean_absolute_difference_as_percent_of_the_mean_size": 0.5, "mean_absolute_difference_in_changes_between_members_as_percent_of_their_mean_size": 23.7}, "r²SCAN-D4 against ωB97M-V": {"on_each_member's_sign": {"agree": 4, "disagree": 0}, "on_each_pair's_order": {"agree": 4, "disagree": 0, "too_close_to_tell": 2}, "mean_difference": -0.17, "mean_absolute_difference_as_percent_of_the_mean_size": 6.0, "mean_absolute_difference_in_changes_between_members_as_percent_of_their_mean_size": 57.6}, "B2GP-PLYP-D3(BJ) against ωB97M-V": {"on_each_member's_sign": {"agree": 4, "disagree": 0}, "on_each_pair's_order": {"agree": 4, "disagree": 0, "too_close_to_tell": 2}, "mean_difference": 0.0225, "mean_absolute_difference_as_percent_of_the_mean_size": 0.8, "mean_absolute_difference_in_changes_between_members_as_percent_of_their_mean_size": 5.1}, "CCSD(T) against ωB97M-V": {"on_each_member's_sign": {"agree": 4, "disagree": 0}, "on_each_pair's_order": {"agree": 3, "disagree": 0, "too_close_to_tell": 3}, "mean_difference": 0.0275, "mean_absolute_difference_as_percent_of_the_mean_size": 1.0, "mean_absolute_difference_in_changes_between_members_as_percent_of_their_mean_size": 15.3}}}, {"quantity": "the threshold at 0 K of dissociative ionisation, in eV", "methods_and_checks": ["A threshold is the least energy that an electron has to bring for the parts at rest, with no barrier or resonance calculated, and a negative one means that the step gives out energy. Single points in PySCF, in a triple-zeta basis with diffuse functions (quadruple zeta for CCSD(T)), on ωB97X-D3(BJ) structures, with a shared spin–orbit shift and, unless the value is vertical, zero-point energy. A member may never have been made. Each ion has the lowest form that any start reached. Other isomers weren't searched for, and may lie lower. The check that follows covers only the members that are marked as within it. On 16 measured thresholds of dissociative ionisation (of halomethanes, three hydrides and three carbonyls), ωB97M-V is off by a mean of 0.25 eV (2.1%), which passes the limit of 3% that was set beforehand, as do its trends."], "members": [{"member": "e⁻ + SnMe4 → SnMe3⁺ + CH3 + 2 e⁻", "ωB97M-V": 9.3, "PBE0-D3(BJ)": 9.19, "r²SCAN-D4": 9.1, "B2GP-PLYP-D3(BJ)": 9.22, "CCSD(T)": 9.38}, {"member": "e⁻ + SnMe3(NH2) → SnMe2(NH2)⁺ + CH3 + 2 e⁻", "ωB97M-V": 9.06, "PBE0-D3(BJ)": 8.94, "r²SCAN-D4": 8.83, "B2GP-PLYP-D3(BJ)": 8.95, "CCSD(T)": 9.11}, {"member": "e⁻ + SnMe2(NH2)2 → SnMe(NH2)2⁺ + CH3 + 2 e⁻", "ωB97M-V": 9.14, "PBE0-D3(BJ)": 9.03, "r²SCAN-D4": 8.92, "B2GP-PLYP-D3(BJ)": 9.04, "CCSD(T)": 9.19}, {"member": "e⁻ + SnMe(NH2)3 → Sn(NH2)3⁺ + CH3 + 2 e⁻", "note": "Sn(NH2)3⁺ keeps 2 imaginary modes, of up to 77i cm⁻¹, which pushing the atoms that way didn't remove.", "ωB97M-V": 9.37, "PBE0-D3(BJ)": 9.28, "r²SCAN-D4": 9.19, "B2GP-PLYP-D3(BJ)": 9.31, "CCSD(T)": 9.44}], "agreement": {"margin": 0.05, "all methods": {"on_each_member's_sign": {"agree": 4, "disagree": 0}, "on_each_pair's_order": {"agree": 6, "disagree": 0}}, "PBE0-D3(BJ) against ωB97M-V": {"on_each_member's_sign": {"agree": 4, "disagree": 0}, "on_each_pair's_order": {"agree": 6, "disagree": 0}, "mean_difference": -0.108, "mean_absolute_difference_as_percent_of_the_mean_size": 1.2, "mean_absolute_difference_in_changes_between_members_as_percent_of_their_mean_size": 8.3}, "r²SCAN-D4 against ωB97M-V": {"on_each_member's_sign": {"agree": 4, "disagree": 0}, "on_each_pair's_order": {"agree": 6, "disagree": 0}, "mean_difference": -0.208, "mean_absolute_difference_as_percent_of_the_mean_size": 2.3, "mean_absolute_difference_in_changes_between_members_as_percent_of_their_mean_size": 15.6}, "B2GP-PLYP-D3(BJ) against ωB97M-V": {"on_each_member's_sign": {"agree": 4, "disagree": 0}, "on_each_pair's_order": {"agree": 6, "disagree": 0}, "mean_difference": -0.0875, "mean_absolute_difference_as_percent_of_the_mean_size": 0.9, "mean_absolute_difference_in_changes_between_members_as_percent_of_their_mean_size": 15.6}, "CCSD(T) against ωB97M-V": {"on_each_member's_sign": {"agree": 4, "disagree": 0}, "on_each_pair's_order": {"agree": 6, "disagree": 0}, "mean_difference": 0.0625, "mean_absolute_difference_as_percent_of_the_mean_size": 0.7, "mean_absolute_difference_in_changes_between_members_as_percent_of_their_mean_size": 10.1}}}, {"quantity": "the threshold at 0 K of dissociative attachment, with the electron on what remains, in eV", "methods_and_checks": ["A threshold is the least energy that an electron has to bring for the parts at rest, with no barrier or resonance calculated, and a negative one means that the step gives out energy. Single points in PySCF, in a triple-zeta basis with diffuse functions (quadruple zeta for CCSD(T)), on ωB97X-D3(BJ) structures, with a shared spin–orbit shift and, unless the value is vertical, zero-point energy. A member may never have been made. Each ion has the lowest form that any start reached. Other isomers weren't searched for, and may lie lower. Thresholds of attachment aren't checked against measurements."], "members": [{"member": "e⁻ + SnMe4 → SnMe3⁻ + CH3", "ωB97M-V": 1.44, "PBE0-D3(BJ)": 1.42, "r²SCAN-D4": 1.19, "B2GP-PLYP-D3(BJ)": 1.37, "CCSD(T)": 1.39}, {"member": "e⁻ + SnMe3(NH2) → SnMe2(NH2)⁻ + CH3", "ωB97M-V": 1.24, "PBE0-D3(BJ)": 1.24, "r²SCAN-D4": 1.0, "B2GP-PLYP-D3(BJ)": 1.17, "CCSD(T)": 1.2}, {"member": "e⁻ + SnMe2(NH2)2 → SnMe(NH2)2⁻ + CH3", "ωB97M-V": 1.04, "PBE0-D3(BJ)": 1.04, "r²SCAN-D4": 0.8, "B2GP-PLYP-D3(BJ)": 0.96, "CCSD(T)": 1.0}, {"member": "e⁻ + SnMe(NH2)3 → Sn(NH2)3⁻ + CH3", "ωB97M-V": 0.81, "PBE0-D3(BJ)": 0.8, "r²SCAN-D4": 0.57, "B2GP-PLYP-D3(BJ)": 0.73, "CCSD(T)": 0.77}], "agreement": {"margin": 0.05, "all methods": {"on_each_member's_sign": {"agree": 4, "disagree": 0}, "on_each_pair's_order": {"agree": 6, "disagree": 0}}, "PBE0-D3(BJ) against ωB97M-V": {"on_each_member's_sign": {"agree": 4, "disagree": 0}, "on_each_pair's_order": {"agree": 6, "disagree": 0}, "mean_difference": -0.0075, "mean_absolute_difference_as_percent_of_the_mean_size": 0.7, "mean_absolute_difference_in_changes_between_members_as_percent_of_their_mean_size": 3.3}, "r²SCAN-D4 against ωB97M-V": {"on_each_member's_sign": {"agree": 4, "disagree": 0}, "on_each_pair's_order": {"agree": 6, "disagree": 0}, "mean_difference": -0.243, "mean_absolute_difference_as_percent_of_the_mean_size": 21.4, "mean_absolute_difference_in_changes_between_members_as_percent_of_their_mean_size": 1.4}, "B2GP-PLYP-D3(BJ) against ωB97M-V": {"on_each_member's_sign": {"agree": 4, "disagree": 0}, "on_each_pair's_order": {"agree": 6, "disagree": 0}, "mean_difference": -0.075, "mean_absolute_difference_as_percent_of_the_mean_size": 6.6, "mean_absolute_difference_in_changes_between_members_as_percent_of_their_mean_size": 1.9}, "CCSD(T) against ωB97M-V": {"on_each_member's_sign": {"agree": 4, "disagree": 0}, "on_each_pair's_order": {"agree": 6, "disagree": 0}, "mean_difference": -0.0425, "mean_absolute_difference_as_percent_of_the_mean_size": 3.8, "mean_absolute_difference_in_changes_between_members_as_percent_of_their_mean_size": 1.4}}}]}